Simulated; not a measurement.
{"formula": "Pb2PtBr8", "space_group": "C2/m", "property": "Bader charges", "method": {"name": "r²SCAN+rVV10, with Bader's analysis of the density", "program": "our DFT code", "known_error": "In our tests on over 100 crystals, our DFT code's and VASP's mean charges of an element differed by 0.01 e in the median, and by about 0.3 e at most, in perchlorates, where our DFT code's match a calculation with all the electrons."}, "notes": ["Sites are numbered by element in the order of the structure's list, and are given only where an element's atoms differ by 0.05 e or more.", "A Bader charge is not an oxidation state: in a salt it's usually smaller, and in an alloy it also counts how the atoms share the space.", "Our own script averages the atoms' charges, and gives any maximum of the density on a bond between two like atoms of a non-metal or metalloid to those atoms.", "The values leave out spin–orbit coupling.", "The remaining notes are on the crystal's structure and ground state.", "In our tests on compounds of Rh, Ir, Pd, Pt or Au with oxygen or a halogen, the gap in r²SCAN+rVV10 was typically 30 to 50% narrower than HSE06's, which may itself be too wide."], "structure": {"cell": {"a": 13.951, "b": 6.776, "c": 7.485, "beta": 92.82}, "sites": [["Pb", "4i", 0.1368, 0, 0.545], ["Pt", "2a", 0, 0, 0], ["Br", "4i", 0.1749, 0, 0.9432], ["Br", "4i", 0.322, 0, 0.4197], ["Br", "8j", 0.0338, 0.2513, 0.2346]], "relaxed_in": "r²SCAN+rVV10", "starting_structure": "a calculated one from the Alexandria database"}, "values": {"mean_charges_e": {"Pb": 1.19, "Pt": 0.65, "Br": -0.38}, "charges_of_unlike_sites_e": {"Br1": -0.31, "Br2": -0.58, "Br3": -0.32}, "mean_basin_volumes_Å3": {"Pb": 25.1, "Pt": 16.1, "Br": 35.1}}, "ground_state": {"method": "r²SCAN+rVV10", "program": "our DFT code", "energy_above_hull_meV_per_atom": 65, "magnetic_order": "none"}, "run_times": {"this_property": ["Our DFT code, r²SCAN+rVV10 single point with Bader charges (11 atoms, 120 k-points): 17 s on 16 vCPUs (Intel Xeon)."]}}